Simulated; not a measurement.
{"formula": "C8H8CuN6O4", "space_group": "P2_1/c", "property": "magnetic ground state among collinear orders", "method": {"name": "r²SCAN+rVV10", "program": "dft", "known_error": "On insulators without a U in our tests, it told rightly whether a magnet has a net moment or is an antiferromagnet in 124 of 135, missed measured ordered moments by 0.4 μB on average, and gave an order to 9 of 22 that really have none. Its competing phases and elements may have used one too. Put on one zero, their energies agreed within 0.13 meV per atom in nine of ten, but about one magnetic run in fifty ended in another state."}, "notes": ["The moments are spins alone, and a site's is that within a sphere whose radius is about 0.4 of its atom's shortest bond.", "A label such as O1 counts that element's sites, in the structure's order.", "Without a U, the gap in r²SCAN+rVV10 of a compound with moments on an open d shell can be several times too narrow."], "caution": "Some of these results are doubtful; see the notes after them.", "structure": {"cell": {"a": 11.605, "b": 6.434, "c": 7.395, "beta": 106.19}, "sites": [["Cu", "2a", 0, 0, 0], ["C", "4e", 0.17, 0.0381, 0.8003], ["C", "4e", 0.2283, 0.0453, 0.6579], ["C", "4e", 0.2332, 0.5144, 0.494], ["C", "4e", 0.4211, 0.5672, 0.7159], ["O", "4e", 0.0116, 0.6507, 0.8774], ["O", "4e", 0.351, 0.5345, 0.5242], ["N", "4e", 0.054, 0.0836, 0.7744], ["N", "4e", 0.1725, 0.5289, 0.6145], ["N", "4e", 0.2784, 0.0432, 0.5423], ["H", "4e", 0.2164, 0.5488, 0.7531], ["H", "4e", 0.3945, 0.7116, 0.7703], ["H", "4e", 0.4088, 0.0628, 0.3033], ["H", "4e", 0.4865, 0.0759, 0.7891]], "relaxed_in": "r²SCAN+rVV10", "starting_structure": "a measured one from the Crystallography Open Database"}, "values": {"magnetic_order": "ferromagnetic", "kind_of_order_is_decided_in_this_method": false, "net_moment_μB_per_formula_unit": 1.0, "magnetisation_T": 0.044, "site_moments_μB": {"Cu": 0.58, "O1": 0.03, "N1": 0.05}, "list_of_orders": [{"order": "spins opposed in half of the Cu–Cu pairs at 4.90 Å, none at 6.43 Å and all at 11.60 Å", "energy_meV_per_magnetic_atom": -0.3}, {"order": "spins opposed in half of the Cu–Cu pairs at 4.90 Å, none at 6.43 Å and none at 11.60 Å", "energy_meV_per_magnetic_atom": -0.3}, {"order": "spins opposed in half of the Cu–Cu pairs at 4.90 Å, all at 6.43 Å and all at 11.60 Å", "energy_meV_per_magnetic_atom": -0.2}, {"order": "spins opposed in half of the Cu–Cu pairs at 4.90 Å, all at 6.43 Å and none at 11.60 Å", "energy_meV_per_magnetic_atom": -0.2}, {"order": "parallel spins", "energy_meV_per_magnetic_atom": 0}, {"order": "spins opposed in all of the Cu–Cu pairs at 4.90 Å, none at 6.43 Å and all at 11.60 Å", "energy_meV_per_magnetic_atom": 0.0}]}, "ground_state": {"method": "r²SCAN+rVV10", "program": "dft", "energy_above_hull_meV_per_atom": 421}, "notes_on_the_results": {"notes": ["By their coarse meshes of k-points, the list's energies can be several meV off.", "The lowest orders that were compared lie within 1 meV per magnetic atom of each other, so in this method the crystal would order only below about 10 K, if at all, unless other pairs of spins couple more strongly.", "Its volume ends 6% smaller than in the measured structure from which it began. The calculation leaves out thermal and zero-point expansion.", "The magnetic order is undecided, since the lowest states are too close to rank with confidence. One of them has opposed spins and no net moment, and the values are for another.", "No state is clearly lower than this one, of those found from 11 collinear starts. The list's distances and energies, per Cu, are from rougher runs with fewer k-points, on the structure relaxed from parallel spins. With the two compared states relaxed and with the full k-points, the best other state lies 0.3 meV per Cu lower. That is so slight that parallel spins are shown by convention. The gap depends on the order: in r²SCAN+rVV10 and on the same k-points, another state, with opposed spins and no net moment, has a gap that is 0.10 eV wider. The list leaves out further states, from 0.0 up."]}}